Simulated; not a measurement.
{"step": "SiH2I2* → SiHI2* + H*", "covered_by": "I*, 6 in the cell, or 5.2 a nm²", "face": "NiSi(111)", "about": "Part of a network of reactions for the thermal atomic layer deposition of NiSi on itself. The slab was cut from the crystal at rev-vdW-DF2's lattice (a = 5.156, b = 3.364, c = 5.600 Å), and is 8.2 Å thick, with its lowest 57% of atoms held and Ni and Si outermost. In rev-vdW-DF2 it had the lowest surface energy, by only 1 to 3%, of 39 endings of 9 low-index faces that aren't polar, each in its smallest cell, at chemical potentials midway between those of the film's equilibria with its two neighbouring solids. In rev-vdW-DF2's tests of this slab with Cl, CO and an adatom, a finer k-mesh than the energies' moved an energy of adsorption by up to 0.01 eV (0.8%), a wider cell (where the site was the same) by 0.009 eV (0.7%), and more held layers by 0.03 eV (2.3%), where the percentages are of those energies' mean size.", "method": "Plane-wave PAW DFT in our DFT code. rev-vdW-DF2 made the structures and vibrations, from starts that learned potentials proposed, and r²SCAN+rVV10, optB88-vdW and RPBE are single points on those structures. optB88-vdW is close kin to rev-vdW-DF2, so their agreement shows little. RPBE has no dispersion, so it binds large fragments too weakly, to the slab and to each other. A star marks what is adsorbed. Energies are electronic, with no zero-point energy unless they say so. PET-MAD ran with D3 dispersion. The slab is Ni42Si48, with its lowest 51 atoms held, in a cell of 1.16 nm² by 25 Å, with a dipole correction. Its k-mesh is 2×2 shifted for structures and 3×3 shifted for energies, which are extrapolated from a Gaussian smearing of 0.2 eV. Each energy had a search for lower electronic states. rev-vdW-DF2's also tested for a magnet, and the other methods have spin only where it found one. In a bond or a structure the slab's atoms are marked (s) and the layer's (l), and z is from the slab's highest atom under the layer alone. Atoms count as bonded within 1.22 times the sum of their covalent radii plus 0.1 Å, and hollows of different stacking aren't told apart. Wavenumbers are with the slab held still, so by the reduced mass the stretch of a bond to one of its atoms is too low, by up to about half where that atom is much the lighter. The layer is held still too, so the stretch of a heavy atom's bond to one of its light atoms can be several times too low. The layer's copies are spectators, and whatever the equation names is added to them. Every structure has that same count, which stay whole on the slab but are arranged anew, and its energy is taken against the layer alone, as its own search arranged it, which needn't be the lowest way. What is added can squeeze the spectators into the rest of a small cell, which can cost more than on a wide face at this coverage. Only a metal atom that is added, bare or in a complex, may bond to spectators, and not if one of its ligands is their like. Any other bond to one counts as another species, and so as another step. Whether such a layer would form, or last at a process's temperature, isn't tested here. Each reactant and product is at its lowest found, in a cell of its own with the whole layer. But SiH2I2* was sought by landing the free molecule, so a lower form may lie behind a barrier. A path may pass through such a form, and the values still count from the given one.", "the_layer_alone_in_rev-vdW-DF2": {"copies_by_their_bonds": {"I to 1 Si": 4, "I to 1 Ni and 1 Si": 2}}, "search": "The learned potential PET-MAD began 18 scans and 40 guesses with the bonds half made, tried tops in 112 further arrangements of the spectators, and refined the lowest. DFT tried 2 of its lowest paths, and a lower one may exist. Moves between sites, of the spectators too, are taken to be faster than the step.", "known_errors": ["Against 15 barriers of small molecules on Ru, Rh, Ir and NiAl, derived from measurements (three are those of functionals that match molecular beams, one of them RPBE), the mean absolute error was 0.41 eV (46% of the mean size) in rev-vdW-DF2, 0.50 (55%) in r²SCAN+rVV10, 0.35 (39%) in optB88-vdW and 0.16 (18%) in RPBE. On average rev-vdW-DF2 put the 7 from the gas 0.56 eV (77%) too low, the 5 splittings on the surface 0.29 eV (31%) too low and the 3 recombinations 0.28 eV (22%) too high. In rev-vdW-DF2, 29 differences between them of over 0.2 eV (0.87 on average) were 58% off, and 86% had the right sign. So rev-vdW-DF2 missed our pass mark (0.2 eV and 25%, with differences under 50% off and 85% right in sign). RPBE met it. Trends between faces are barely tested. No measured case had a halogen, a precursor or a large ligand, or was on Mo or a silicide.", "That check is of clean faces. Among spectators only two values were checked, water's binding among O on Ru and CO's barrier to burning among O on Rh (with 0.44 of a layer, against the measured 0.5), and the mean absolute error was 0.18 eV (20% of the mean size) in rev-vdW-DF2, 0.33 (37%) in r²SCAN+rVV10, 0.18 (21%) in optB88-vdW and 0.27 (30%) in RPBE. These are too few for a pass.", "A lower arrangement may exist. A fragment that is no step's reactant has seldom had such a start.", "Of 161 random states and tops on covered faces, a search twice as long from another seed found one lower by over 0.1 eV for 29 (18%), by 1.12 eV at most, and only a higher one for 25. It found one for 1 of the 2 that had none.", "In 14 random cases with no spin in the narrower cells, VASP's r²SCAN+rVV10 gave the saddles' heights over their two ends within 0.008 eV of this program's on average (1.0% of their mean size), and 0.04 eV at worst."], "outcome": "The top is a saddle that was converged on DFT's forces, with a negative curvature along its mode. DFT relaxations from its two sides gave the structures before and after it. Those could stop at 0.05 eV/Å, so either may be a shelf and no true minimum.", "top_above_the_reactants_eV": {"covered": {"rev-vdW-DF2": 0.72, "r²SCAN+rVV10": 0.82, "optB88-vdW": 0.89, "RPBE": 1.68, "range": "0.96 eV, 93% of their mean size (0.17 eV without RPBE)"}}, "top_above_the_free_molecule_eV": {"covered": {"rev-vdW-DF2": 0.3, "r²SCAN+rVV10": 0.36, "optB88-vdW": 0.34, "RPBE": 1.97, "range": "1.67 eV, 225% of their mean size (0.06 eV without RPBE)", "signs": "agree"}}, "top_above_the_products_eV": {"covered": {"rev-vdW-DF2": 0.66, "r²SCAN+rVV10": 0.79, "optB88-vdW": 0.62, "RPBE": 0.54, "range": "0.25 eV, 38% of their mean size (0.17 eV without RPBE)"}}, "reaction_energy_eV": {"covered": {"rev-vdW-DF2": 0.05, "r²SCAN+rVV10": 0.02, "optB88-vdW": 0.27, "RPBE": 1.14, "range": "1.12 eV, 303% of their mean size (0.25 eV without RPBE)", "signs": "too near zero to tell"}, "clean": {"rev-vdW-DF2": -1.38, "r²SCAN+rVV10": -1.54, "optB88-vdW": -1.3, "RPBE": -1.2}}, "rates": {"about": "By transition-state theory, at kT/h over the highest in free energy of the top and the two sides, with no tunnelling, diffusion or count of equivalent paths. Where two fragments meet, a constant is per site, and is to be multiplied by both coverages. The adsorbate's atoms vibrate harmonically on a rigid slab, with imaginary modes and those under 50 cm⁻¹ raised to that, which understates the entropy of what is loosely bound. They leave out the layer's own vibrations and the entropy of its arrangements.", "°C": [200, 300, 400], "forward": {"rev-vdW-DF2_zero_point_change_to_the_top_eV": -0.07, "rev-vdW-DF2_prefactor_over_the_top_at_300_°C_per_s": "1.1e+12", "log10_rate_constant_per_s": {"rev-vdW-DF2": [5.2, 6.4, 7.2], "r²SCAN+rVV10": [4.1, 5.5, 6.5], "optB88-vdW": [3.3, 4.8, 5.9], "RPBE": [-5.1, -2.1, 0.1], "range": [10.3, 8.5, 7.1], "range_without_RPBE": [1.9, 1.6, 1.3]}}, "backward": {"rev-vdW-DF2_zero_point_change_to_the_top_eV": -0.05, "rev-vdW-DF2_prefactor_over_the_top_at_300_°C_per_s": "4.2e+12", "log10_rate_constant_per_s": {"rev-vdW-DF2": [6.0, 7.2, 8.0], "r²SCAN+rVV10": [4.7, 6.1, 7.1], "optB88-vdW": [6.5, 7.6, 8.4], "RPBE": [7.4, 8.3, 9.0], "range": [2.7, 2.2, 1.9], "range_without_RPBE": [1.8, 1.5, 1.3]}}, "from_the_gas": {"about": "Of an ideal gas that is trapped at every collision, and then either leaves or takes this step, on 15 sites a nm². It assumes a free way to where the path begins, which may be a ready hole in the layer, so the real chance may be orders of magnitude lower.", "collisions_per_site_and_s_at_10_Pa": [4800.0, 4400.0, 4000.0], "log10_chance_per_collision_if_the_way_in_is_free": {"rev-vdW-DF2": [-8.0, -7.4, -6.9], "r²SCAN+rVV10": [-8.7, -7.9, -7.3], "optB88-vdW": [-8.5, -7.8, -7.2], "RPBE": [-25.8, -22.1, -19.4], "range": [17.8, 14.7, 12.5], "range_without_RPBE": [0.7, 0.5, 0.4]}}}, "in_rev-vdW-DF2": {"apart": {"SiH2I2*": "it lies clear of the slab", "H*": "H to 1 Si", "SiHI2*": "Si to 1 Ni; I to 1 Si"}, "along_the_path": {"before": {"eV_against_the_top_on_the_structures_mesh": -0.48, "parting_Si2–H4_Å": 1.49, "bonded": "it lies clear of the slab"}, "top": {"eV_against_the_top_on_the_structures_mesh": 0.0, "parting_Si2–H4_Å": 1.72, "bonded": "Si to 1 Ni; H to 1 Ni"}, "after": {"eV_against_the_top_on_the_structures_mesh": -0.27, "parting_Si2–H4_Å": 2.51, "bonded": "Si to 1 Ni; H to 1 Ni and 1 Si"}}, "at_the_top": {"bonds_to_the_slab_Å": {"Si2–Ni(s)": [2.49], "H4–Ni(s)": [1.57]}, "own_bonds_Å": {"I1–Si2": 2.51, "Si2–H3": 1.49, "Si2–H4": 1.72, "Si2–I5": 2.48}, "bader_charge_e": -0.08, "bader_charges_e": {"I1": -0.45, "Si2": 1.8, "H3": -0.6, "H4": -0.38, "I5": -0.46}, "work_function_eV": {"the_layer_alone": 4.92, "with_it": 4.98}, "wavenumbers_cm-1": "93i 32 46 55 67 77 171 239 341 398 521 645 822 1495 2141", "to_the_nearest_spectators_Å": ["H3–I(l) 2.81", "I1–I(l) 3.72", "I1–I(l) 3.77"]}}, "notes": ["SiH2I2* is bound differently on the clean face (I to 1 Si), so the two faces' values are of unlike states.", "The clean face's top is no saddle.", "Where a top lies below the reactants or the products, the barrier is only the rise to the higher of those.", "In RPBE the reactant lies above the free molecule at this structure, so barriers and rates from that state mean little there."], "doubts": ["Some of these results are doubtful; see the notes after them."], "notes_on_the_results": {"doubts": ["On PET-MAD 23 of 56 starts of SiH2I2* broke up, so it may split where it reaches the slab, as most of those starts put it in a ready hole in the layer. Its state is only the lowest that stayed whole.", "In rev-vdW-DF2 1 of 3 starts of SiH2I2* on the clean face didn't stay as they were. The lowest of those became SiH2I* + I*, 1.44 eV below the given state, which may be short-lived.", "In rev-vdW-DF2 1 of 5 starts of SiHI2* didn't stay as they were. The lowest of those bonded to a spectator, or changed or pushed off one, 0.15 eV above the given state.", "In rev-vdW-DF2 1 of 5 starts of SiHI2* on the clean face didn't stay as they were. The lowest of those became SiI2* + H*, 0.13 eV below the given state, which may be short-lived."]}, "run_times": ["a search for a fragment's layers with the learned potential PET-MAD (102 atoms): 2,554 s on 16 vCPUs (AMD EPYC).", "anneals by molecular dynamics, and relaxations with a learned potential, and not DFT (96 atoms): 101 s on one shared H100.", "relaxations with a learned potential, and not DFT (96 atoms): 1 s on one shared H100.", "rev-vdW-DF2 relaxation of a slab in our DFT code, 5 runs (96 atoms): 73 to 205 s each on 16 vCPUs (AMD EPYC, Intel Xeon).", "rev-vdW-DF2 single point on a slab in our DFT code, with a search for lower electronic states, 3 runs (96 to 101 atoms): 45 to 314 s each on 16 vCPUs (AMD EPYC).", "a search for a fragment's poses with the learned potential PET-MAD (95 atoms): 556 s on 16 vCPUs (AMD EPYC).", "a search for a step's saddles with the learned potential PET-MAD, 2 runs (95 to 101 atoms): 968 to 2,376 s each on 16 vCPUs (AMD EPYC, Intel Xeon).", "a search for a fragment's poses among spectators with the learned potential PET-MAD (101 atoms): 478 s on 16 vCPUs (Intel Xeon).", "rev-vdW-DF2 search for a saddle and its ends in our DFT code, with the learned potential PET-MAD choosing the steps (101 atoms): 2,913 s on 16 vCPUs (Intel Xeon).", "r²SCAN+rVV10 single point on a slab in our DFT code, with a search for lower electronic states, 2 runs (96 to 101 atoms): 131 to 209 s each on 16 vCPUs (AMD EPYC).", "optB88-vdW single point on a slab in our DFT code, with a search for lower electronic states, 2 runs (96 to 101 atoms): 55 to 77 s each on 16 vCPUs (AMD EPYC, Intel Xeon).", "RPBE single point on a slab in our DFT code, with a search for lower electronic states, 2 runs (96 to 101 atoms): 62 to 162 s each on 16 vCPUs (AMD EPYC, Intel Xeon).", "rev-vdW-DF2 force constants of an adsorbate by finite differences in our DFT code (101 atoms): 644 s on 16 vCPUs (Intel Xeon)."]}